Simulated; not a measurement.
{"formula": "Ca2CuGa6", "space_group": "P-3m1", "property": "optical response and colour of a metal", "method": {"name": "r²SCAN", "program": "dft", "known_error": "In our tests on 21 metals, its reflectance near 633 nm missed the measured one by 4 percentage points in the median, but by 19 to 28 in copper, TiN and AuAl₂, and in an earlier test by 38 in VN."}, "notes": ["The spectrum is that of independent particles, without local fields or spin–orbit coupling. The free electrons' damping isn't calculated, but taken as 0.1 eV. The transitions between bands are smeared by 0.1 eV, and their lifetimes, which would smooth peaks and dips, are left out.", "A reflectance is a flat surface's at normal incidence, and the colour is that of its mirror reflection in daylight. They and ε are means over polarisations. The film is free-standing and has that mean ε, and the sunlight is AM1.5G. The sphere is far smaller than the wavelength, and a value for a range is a mean over photon energy.", "The lowest plasmon is taken as the first energy at which ε₁ rises through zero with an ε₂ under 2, or under 5 if that zero is sharp. The strongest peak of energy loss can lie far higher. Over 8 eV ε₁ often grazes zero, so the plasmon can be many eV wide, and another zero could have counted. Its energy hasn't been tested against measurement."], "values": {"unscreened_plasma_energy_of_free_electrons_eV": 5.44, "least_unscreened_plasma_energy_over_polarisations_eV": 4.69, "polarisation_of_plasmon_and_onset": "across c", "lowest_plasmon_eV": 13.6, "interband_onset_eV": null, "reflectance_percent": {"450 nm": 62, "550 nm": 65, "633 nm": 69, "650 nm": 70}, "permittivity_at_633_nm": {"ε1": -15, "ε2": 19}, "interband_ε2": {"0.5 eV": 96, "0.75 eV": 70, "1 eV": 56, "1.25 eV": 41, "1.5 eV": 31, "2 eV": 18, "3 eV": 13, "5 eV": 5.3}, "plasmonic_quality_−ε1/ε2_at_633_nm": 0.82, "colour_CIELAB": {"L*": 85, "a*": 1, "b*": 3, "C*": 3}, "sunlight_absorbed_by_an_opaque_piece_percent": 29, "daylight_through_a_10_nm_film_percent": 25, "width_of_hyperbolic_range_eV": 0.0, "absorption_of_a_small_sphere_in_water_um2_per_um3": {"400 to 700 nm": 14, "700 to 1350 nm": 3.3}, "mean_interband_ε2_from_800_to_2500_nm": 58}, "structure": {"cell": {"a": 5.766, "c": 5.869}, "sites": [["Ca", "2d", "1/3", "2/3", 0.1358], ["Cu", "1a", 0, 0, 0], ["Ga", "6i", 0.1711, 0.8289, 0.6731]], "relaxed_in": "r²SCAN", "starting_structure": "a calculated one from the Alexandria database"}, "ground_state": {"method": "r²SCAN", "program": "dft", "energy_above_hull_meV_per_atom": 81, "magnetic_order": "none"}, "notes_on_the_results": {"notes": ["The free electrons' plasma energy is 5.44 eV (5.8 across c and 4.7 along c). The plasmon is given for light polarised across c, where the crystal conducts best. With the transitions between bands, the lowest plasmon lies at 13.60 eV, where that polarisation's ε₁ rises through zero and ε₂, with the free electrons' part, is 0.24.", "For light polarised across c, the ε₂ of the transitions between bands is already over 1 at 0.3 eV, the lowest energy that is looked at, so no onset is given. A clear window, in which it stays under 1 just above the plasmon, is looked for only where the plasmon lies under 5 eV.", "At 633 nm, by axis, ε is −21 + 21i across c and −3.1 + 14i along c. Depending on the polarisation, it reflects 76% across c and 53% along c, a contrast of 24 points by the unrounded values.", "The absorption of a small sphere of it in water has no strong, clear peak between 0.5 and 5 eV, but rises to 94 μm² per μm³ by 5 eV. The sphere's plasmon needs ε₁ near −3.5 and a small ε₂.", "From 2.08 eV to 2.77 eV, ε₁ is negative for one polarisation and positive for another. But to count as hyperbolic it has to be larger in size than ε₂ in both, and no such range is 0.05 eV wide. Within that stretch it comes nearest at 2.32 eV, where ε is −16 + 14i across c and 4.7 + 16i along c."]}, "run_times": {"this_property": ["r²SCAN single point with independent-particle optics (9 atoms, 486 k-points, 120 bands, k·p interpolation between the k-points): 77 s on 4 vCPUs (AMD EPYC)."]}}